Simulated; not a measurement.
{"step": "CH2C* → CH2* + C*", "face": "Ni₂Al₃(10-11)", "about": "Part of a network of reactions for the thermal atomic layer deposition of Ni2Al3 on itself. The slab was cut from the crystal at rev-vdW-DF2's lattice (a = 4.023, c = 4.895 Å), and is 8.5 Å thick, with its lowest 56% of atoms held and Al outermost. In rev-vdW-DF2 it had the lowest surface energy of 27 endings of 9 low-index faces that aren't polar, each in its smallest cell, at chemical potentials midway between those of the film's equilibria with its two neighbouring solids. In rev-vdW-DF2's tests of this slab with Cl, CO and an adatom, a finer k-mesh than the energies' moved an energy of adsorption by up to 0.01 eV (0.9%), a wider cell (where the site was the same) by 0.01 eV (0.9%), and more held layers by 0.04 eV (2.9%), where the percentages are of those energies' mean size.", "method": "Plane-wave PAW DFT in our DFT code. rev-vdW-DF2 made the structures and vibrations, from starts that learned potentials proposed, and r²SCAN+rVV10, optB88-vdW and RPBE are single points on those structures. optB88-vdW is close kin to rev-vdW-DF2, so their agreement shows little, and RPBE has no dispersion, so it binds large fragments too weakly. A star marks what is adsorbed. Each fragment is alone in its cell on a clean face, where a film that grows is crowded and rough. Energies are electronic, with no zero-point energy unless they say so. The slab is Al60Ni30, with its lowest 50 atoms held, in a cell of 1.21 nm² by 25 Å, with a dipole correction. Its k-mesh is 2×2 shifted for structures and 3×3 for energies, which are extrapolated from a Gaussian smearing of 0.2 eV. Each energy had a search for lower electronic states. rev-vdW-DF2's also tested for a magnet, and the other methods have spin only where it found one. Wavenumbers are with the slab held still, so by the reduced mass the stretch of a bond to one of its atoms is too low, by up to about half where that atom is much the lighter. Reactants and products are each at their lowest found, and apart, from runs that aren't among those timed here. Atoms count as bonded within 1.22 times the sum of their covalent radii plus 0.1 Å, and hollows of different stacking aren't told apart.", "search": "The learned potential PET-MAD began 18 scans and 40 guesses with the bonds half made, and refined the lowest, which it also tried at 24 other places. Another learned potential climbed from 32 copies of the lowest tops. DFT tried 2 of the lowest paths, and a lower one may exist. Moves between sites and conformers are taken to be faster than the step. One calculator jumped between all these structures, which is the likely cause of any warning on its trajectory's energy.", "known_errors": ["Against 15 barriers of small molecules on Ru, Rh, Ir and NiAl, derived from measurements (three are those of functionals that match molecular beams, one of them RPBE), the mean absolute error was 0.41 eV (46% of the mean size) in rev-vdW-DF2, 0.50 (55%) in r²SCAN+rVV10, 0.35 (39%) in optB88-vdW and 0.16 (18%) in RPBE. On average rev-vdW-DF2 put the 7 from the gas 0.56 eV (77%) too low, the 5 splittings on the surface 0.29 eV (31%) too low and the 3 recombinations 0.28 eV (22%) too high. In rev-vdW-DF2, 29 differences between them of over 0.2 eV (0.87 on average) were 58% off, and 86% had the right sign. So rev-vdW-DF2 missed our pass mark (0.2 eV and 25%, with differences under 50% off and 85% right in sign). RPBE met it. Trends between faces are barely tested. No measured case had a halogen, a precursor or a large ligand, or was on Mo or a silicide.", "A random 162 steps were searched again on PET-MAD alone, about three times as hard and from another seed. In rev-vdW-DF2 its top was over 0.1 eV lower (about 14% of a typical barrier) in 24, and that much higher in 11. Only 10 of the lower ones were converged saddles that lead to the products, and those were at most 0.5 eV lower.", "As a test of the program alone, VASP made r²SCAN+rVV10 single points on the same structures for 1099 steps of smaller fragments without spin. Its barriers differed from our DFT code's by a mean 0.004 eV (0.6% of their mean size), and by at most 0.03."], "outcome": "The top is a saddle that was converged on DFT's forces, with a negative curvature along its mode. DFT relaxations from its two sides gave the structures before and after it. Those could stop at 0.05 eV/Å, so either may be a shelf and no true minimum.", "top_above_the_reactants_eV": {"rev-vdW-DF2": 1.73, "r²SCAN+rVV10": 1.82, "optB88-vdW": 1.65, "RPBE": 1.77, "range": "0.17 eV, 10% of their mean size (0.17 eV without RPBE)"}, "reaction_energy_eV": {"rev-vdW-DF2": -0.35, "r²SCAN+rVV10": -0.45, "optB88-vdW": -0.44, "RPBE": -0.37, "range": "0.10 eV, 25% of their mean size (0.10 eV without RPBE)", "signs": "agree"}, "rates": {"about": "By transition-state theory, at kT/h over the highest in free energy of the top and the two sides, with no tunnelling, diffusion or count of equivalent paths. Where two fragments meet, a constant is per site, and is to be multiplied by both coverages. The adsorbate's atoms vibrate harmonically on a rigid slab, with imaginary modes and those under 50 cm⁻¹ raised to that, which understates the entropy of what is loosely bound.", "°C": [200, 300, 400], "forward": {"rev-vdW-DF2_zero_point_change_to_the_top_eV": -0.08, "rev-vdW-DF2_prefactor_over_the_top_at_300_°C_per_s": "1.3e+13", "log10_rate_constant_per_s": {"rev-vdW-DF2": [-4.5, -1.4, 0.8], "r²SCAN+rVV10": [-5.5, -2.2, 0.2], "optB88-vdW": [-3.7, -0.7, 1.4], "RPBE": [-4.9, -1.7, 0.6], "range": [1.8, 1.5, 1.2], "range_without_RPBE": [1.8, 1.5, 1.2]}}, "backward": {"rev-vdW-DF2_zero_point_change_to_the_top_eV": -0.04, "rev-vdW-DF2_prefactor_over_the_top_at_300_°C_per_s": "1.2e+13", "log10_rate_constant_per_s": {"rev-vdW-DF2": [-8.8, -4.9, -2.2], "r²SCAN+rVV10": [-10.8, -6.6, -3.6], "optB88-vdW": [-8.9, -5.0, -2.3], "RPBE": [-9.3, -5.4, -2.6], "range": [2.0, 1.7, 1.4], "range_without_RPBE": [2.0, 1.7, 1.4]}}}, "in_rev-vdW-DF2": {"apart": {"CH2C*": "C to 4 Al; C to 1 Al", "CH2*": "C to 2 Al", "C*": "C to 4 Al"}, "along_the_path": {"before": {"eV_against_the_top_on_the_structures_mesh": -1.76, "parting_C1–C2_Å": 1.52, "bonded": "C to 4 Al; C to 1 Al"}, "top": {"eV_against_the_top_on_the_structures_mesh": 0.0, "parting_C1–C2_Å": 2.53, "bonded": "C to 4 Al; C to 1 Al"}, "after": {"eV_against_the_top_on_the_structures_mesh": -1.71, "parting_C1–C2_Å": 3.5, "bonded": "C to 4 Al; C to 2 Al"}}, "at_the_top": {"bonds_to_the_slab_Å": {"C1–Al(s)": [1.99, 2.0, 2.0, 2.06], "C2–Al(s)": [1.94]}, "own_bonds_Å": {"C2–H3": 1.1, "C2–H4": 1.1}, "bader_charge_e": -3.26, "bader_charges_e": {"C1": -2.53, "C2": -0.75, "H3": 0.02, "H4": 0.01}, "work_function_eV": {"clean": 3.87, "with_it": 4.06}, "largest_move_of_a_slab_atom_Å": 0.31, "wavenumbers_cm-1": "327i 137 354 464 532 545 579 597 754 1329 2962 3049", "structure_Å": "C1 0.00 0.00 0.73; C2 1.55 1.52 2.03; H3 1.09 2.03 2.89; H4 2.16 0.67 2.37; Al(s) 1.58 -0.93 -0.08; Al(s) -1.58 0.98 0.00; Al(s) 1.02 1.69 0.17; Al(s) -0.97 -1.61 0.07"}}, "run_times": ["a search for a fragment's poses with the learned potential PET-MAD (94 atoms): 266 s on 16 vCPUs (Intel Xeon).", "a search for a step's saddles with the learned potential PET-MAD (94 atoms): 1,118 s on 16 vCPUs (Intel Xeon).", "rev-vdW-DF2 search for a saddle and its ends in our DFT code, with the learned potential PET-MAD choosing the steps (94 atoms): 835 s on 16 vCPUs (AMD EPYC).", "rev-vdW-DF2 relaxation of a slab in our DFT code (90 atoms): 31 s on 16 vCPUs (AMD EPYC).", "rev-vdW-DF2 single point on a slab in our DFT code, with a search for lower electronic states, 3 runs (90 to 94 atoms): 43 to 650 s each on 16 vCPUs (Intel Xeon).", "r²SCAN+rVV10 single point on a slab in our DFT code, with a search for lower electronic states, 2 runs (90 to 94 atoms): 135 to 157 s each on 16 vCPUs (AMD EPYC).", "optB88-vdW single point on a slab in our DFT code, with a search for lower electronic states, 2 runs (90 to 94 atoms): 32 to 100 s each on 16 vCPUs (AMD EPYC, Intel Xeon).", "RPBE single point on a slab in our DFT code, with a search for lower electronic states, 2 runs (90 to 94 atoms): 42 to 47 s each on 16 vCPUs (AMD EPYC).", "searches for saddles and their ends with a learned potential, and not DFT (94 atoms): 17 s on one shared H100.", "rev-vdW-DF2 force constants of an adsorbate by finite differences in our DFT code (94 atoms): 1,118 s on 16 vCPUs (Intel Xeon)."]}